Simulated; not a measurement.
{"property": "hyperfine couplings of a paramagnetic defect, as ESR and ENDOR would see them", "host": "rutile SnO₂", "formula": "SnO2", "defect": "Ag on a site of Sn", "symbol": "Ag_Sn", "charge": 0, "spin_S": "1/2", "method": "Every coupling is calculated by DFT, and not measured, in the plane-wave PAW program VASP 6.6.1 (a patched build), with the tensors as in Szász, Hornos, Marsman and Gali (Phys. Rev. B 88, 075202). Each is under its method's name: the screened hybrid HSE06; DD-PBE0, an unscreened hybrid with a share of 1/ε∞ = 0.243 of exact exchange (with ε∞ from r²SCAN in our DFT code); the meta-GGA r²SCAN; or the GGA PBEsol. With less exact exchange a trapped carrier tends to spread further. The cell has 120 sites, on r²SCAN's lattice from our DFT code, with the Γ point alone, a cutoff of 400 eV and the PAW files Ag_sv_GW, O and Sn_d_GW. The starting structure and the spin came from an earlier search over sites, shapes and spins, in r²SCAN and HSE06 in our DFT code. HSE06 relaxed it at that spin, aiming at forces under 0.05 eV/Å. Each method was then made self-consistent at that one structure and spin, from HSE06's orbitals. The contact term includes VASP's perturbative term for the core's polarisation at Ag and O, which VASP finds with a GGA's potential in every method. It leaves out the frozen core's polarisation at Sn. The calculation is scalar-relativistic, with no spin–orbit coupling, and so has no g shift and no orbital term. It has no vibrations either. Nuclear spins, moments and abundances are from EasySpin's table, after Stone (IAEA INDC(NDS)-0658 and 0650).", "lab_check": "For transition-metal guests' own nuclei, the method missed its check against 28 measured couplings: HSE06's median error in a coupling's size was 39%, with 8 within 30%. DD-PBE0's was 39%, r²SCAN's 51% and PBEsol's 48%. Even the 16 d³ and d⁵ ions of V to Fe, which have little orbital moment, were all too small in size in HSE06, by 30 to 57%. The 5 d⁷ and d⁸ ions of Co, Ni and Cu, whose orbital term is left out, were all too large, by 15 to 216%. For nuclei other than transition-metal guests' own, the method passed its check against 73 measured couplings of 45 centres: HSE06's median error in a coupling's size was 7%, with 65 within 30%. DD-PBE0's was 7%, r²SCAN's 10% and PBEsol's 19%. HSE06's median error in 16 measured quadrupole couplings' sizes was 8%, and 58 of 71 centres had the point group of their source's model. Signs weren't checked, and many of the measured values were read from abstracts or from others' tables. Another 8 measured centres have no finished calculation.", "known_error": "In tests in HSE06 on a few centres, the largest coupling of the atom with the most spin changed by up to 7% in a cell twice as large (5 centres, in SiC, AlN, Si₃N₄ and HfO₂), by up to 3% with a higher cutoff and finer grids (9 centres), and by under 1% when relaxed further (10). In the first two of those tests, weaker couplings changed by up to 11% and 6%. All of those were at the Γ point. For five more centres in smaller cells of InGaZnO₄, In₂O₃ and ZnO, three of them at a mean-value point, the higher cutoff and finer grids changed none by over 4%. In narrower gaps the spin reaches further, and the errors are larger: for Se⁺ in Si, in PBEsol, 512 sites on a mesh changed the nearest Si's coupling by about 20%, and a weaker one by over a factor of two. Each PAW file was tested on a few small radicals or free ions, against all-electron X2C in PySCF in the same functional, with the coupling's operator by our own code. Each isotope below has VASP's error in a for the worst test with s-like spin, and for the worst with pure p or d spin, whose a comes from polarisation alone, where there was such a test. Those errors are percentages of the all-electron HSE06 value, and a positive one lies on the side away from zero. With p or d spin, much of r²SCAN's and PBEsol's difference from HSE06 in a is this error in the core's treatment, so b and the atoms' spins compare the functionals more fairly. The field gradients weren't tested in that way. Quadrupole couplings of B, Zn, Ga, Ge and In may be somewhat off. Searching 47 defects again, with three times the random moves, found a state that was over 0.1 eV lower at 5 of their 154 stable charges (3%), all in oxides.", "definitions": "Couplings are for H = S·A·I, with the state's whole spin S, and include the sign of the isotope's magnetic moment. The isotropic part a is the contact term. The axial part b is half of the dipolar principal value of largest size, so an axial tensor has a + 2b along its axis and a − b across it. At g = 2, 28.0 MHz splits a line by 1 mT. Vzz is the electric field gradient's principal value of largest size, and η is |Vxx − Vyy|/|Vzz|. In the methods other than HSE06, b and Vzz are from the principal values whose axes lie nearest to HSE06's. An atom's spin is the net spin, in electrons, of all the space that is nearer to it than to any other atom, so a vacancy's is shared among its neighbours. The parts by angular momentum are those within its PAW sphere, which misses much of a diffuse orbital and can take in some of a neighbour's. Places are in Å from the defect's middle. They and the axes are in the Cartesian frame of the primitive cell below. A small v is a vacancy.", "notes": ["Spin lies in the d shell of Ag. Except in high-spin d⁵ and octahedral d³, the missing orbital term can change its couplings by up to a factor of three, or even their sign."], "structure_in_HSE06": {"in_words": "One Ag lies on a 6-fold site of Sn, with 6 O at 2.02 to 2.17 Å.", "atoms_as_element_x_y_z_spin": ["Ag 0.00 0.00 0.00 0.34", "O -1.42 -1.43 0.00 0.03", "O 1.43 1.43 0.00 0.03", "O 0.89 -0.89 -1.58 0.04", "O -0.89 0.89 1.58 0.04", "O -0.96 0.96 -1.69 0.23", "O 0.96 -0.96 1.69 0.23"]}, "spin_on_all_atoms_by_element": {"HSE06": {"Ag": 0.34, "O": 0.66, "Sn": 0.0}, "DD-PBE0": {"Ag": 0.34, "O": 0.66, "Sn": 0.0}, "r²SCAN": {"Ag": 0.34, "O": 0.65, "Sn": 0.0}, "PBEsol": {"Ag": 0.32, "O": 0.67, "Sn": 0.01}}, "isotopes": {"¹⁰⁷Ag": {"I": "1/2", "γ/2π_MHz/T": -1.731, "natural_abundance_percent": 51.839, "tests_on_radicals": {"with pure d spin": {"all_electron_a_in_HSE06_MHz": 108, "VASP's_error_percent": {"HSE06": 2}}, "with s-like spin": {"all_electron_a_in_HSE06_MHz": -1759, "VASP's_error_percent": {"HSE06": 1, "r²SCAN": 1, "PBEsol": 0}}, "VASP's_error_in_b_in_HSE06_percent": 1}}, "¹¹⁹Sn": {"I": "1/2", "γ/2π_MHz/T": -15.966, "natural_abundance_percent": 8.59, "tests_on_radicals": {"with s-like spin": {"all_electron_a_in_HSE06_MHz": -4108, "VASP's_error_percent": {"HSE06": -2, "r²SCAN": -3, "PBEsol": 4}}, "with pure p spin": {"all_electron_a_in_HSE06_MHz": -1134, "VASP's_error_percent": {"HSE06": -9, "r²SCAN": -22, "PBEsol": 8}}, "VASP's_error_in_b_in_HSE06_percent": 0}}, "¹⁷O": {"I": "5/2", "γ/2π_MHz/T": -5.774, "Q_barn": -0.0256, "natural_abundance_percent": 0.038, "tests_on_radicals": {"with s-like spin": {"all_electron_a_in_HSE06_MHz": -275, "VASP's_error_percent": {"HSE06": 3, "r²SCAN": 15, "PBEsol": 6}}, "with pure p spin": {"all_electron_a_in_HSE06_MHz": -58.8, "VASP's_error_percent": {"HSE06": 5, "r²SCAN": 69, "PBEsol": 19}}, "VASP's_error_in_b_in_HSE06_percent": 2}}}, "about_the_shells": "No symmetry was imposed on the runs. The approximate point group has those of the crystal's operations that keep the nearby atoms within 0.07 Å (0.2 Å in a flexible network, if its bonds match), and the main spins and their couplings within 15%, in HSE06 or on a mesh if one was run. Spins and tensors are averaged over it, since the supercell and its k-point often have less symmetry than the defect. Where they split like nuclei by more than that, the group found is too low. A shell is the nuclei of one element that lie about as far from the defect's middle and whose principal values match within about 5% of the largest, by symmetry or by chance. Its values are their mean, and its place, neighbours and axis are those of one of them. Only the defect's own atoms, those with the most spin and the most strongly coupled are given, and none that lies nearly as close to the defect's image in the next cell. The values are for one frozen structure, whose spin can be gathered on fewer atoms than ESR finds. A real centre that hops or tunnels between like distortions shows their average, and one on another of the host's sites may differ.", "approximate_point_group": "C2h", "shells": [{"nucleus": "¹⁰⁷Ag", "count": 1, "role": "the defect's own and the one with the most spin in HSE06", "place_Å": "0.00 0.00 0.00", "neighbours": "6 O at 2.02 to 2.17 Å", "spin_on_each_atom": {"HSE06": 0.339, "DD-PBE0": 0.34, "r²SCAN": 0.344, "PBEsol": 0.322}, "spin_in_its_sphere_in_HSE06": {"s": -0.004, "p": -0.006, "d": 0.359, "f": -0.001}, "isotropic_a_MHz": {"HSE06": 78.9, "DD-PBE0": 78.3, "r²SCAN": 66.2, "PBEsol": 38.1}, "core's_part_of_a_in_HSE06_MHz": 15.5, "axial_b_MHz": {"HSE06": -24.3, "DD-PBE0": -24.3, "r²SCAN": -22.6, "PBEsol": -22.6}, "principal_values_in_HSE06_MHz": [104, 102, 30.3], "axis_of_b_in_HSE06": "0.49 -0.49 0.72"}, {"nucleus": "¹¹⁹Sn", "count": 2, "place_Å": "0.02 -0.02 3.21", "from_the_nearest_atom_with_the_most_spin_Å": 3.21, "neighbours": "6 O at 2.02 to 2.07 Å", "spin_on_each_atom": {"HSE06": -0.001, "DD-PBE0": -0.001, "r²SCAN": -0.001, "PBEsol": 0.001}, "spin_in_its_sphere_in_HSE06": {"s": -0.003, "d": 0.001}, "isotropic_a_MHz": {"HSE06": 168, "DD-PBE0": 166, "r²SCAN": 161, "PBEsol": 120}, "axial_b_MHz": {"HSE06": -3.42, "DD-PBE0": -3.44, "r²SCAN": -3.7, "PBEsol": -4.57}, "principal_values_in_HSE06_MHz": [172, 170, 161], "axis_of_b_in_HSE06": "0.69 -0.69 0.19"}, {"nucleus": "¹⁷O", "count": 2, "place_Å": "0.96 -0.96 1.69", "from_the_nearest_atom_with_the_most_spin_Å": 2.17, "neighbours": "2 Sn at 2.02 Å and 1 Ag at 2.17 Å", "spin_on_each_atom": {"HSE06": 0.235, "DD-PBE0": 0.234, "r²SCAN": 0.228, "PBEsol": 0.22}, "spin_in_its_sphere_in_HSE06": {"s": 0.01, "p": 0.202}, "isotropic_a_MHz": {"HSE06": -74.7, "DD-PBE0": -74.5, "r²SCAN": -81.6, "PBEsol": -58.9}, "core's_part_of_a_in_HSE06_MHz": 32.3, "axial_b_MHz": {"HSE06": -38.4, "DD-PBE0": -38.4, "r²SCAN": -36.8, "PBEsol": -34.1}, "principal_values_in_HSE06_MHz": [-152, -36.8, -35.7], "axis_of_b_in_HSE06": "0.37 -0.37 0.85", "quadrupole_coupling_eQVzz/h_MHz": {"HSE06": 7.93, "DD-PBE0": 7.9, "r²SCAN": 7.55, "PBEsol": 7.65}, "η_in_HSE06": 0.17}, {"nucleus": "¹¹⁹Sn", "count": 2, "place_Å": "2.39 -2.39 1.61", "from_the_nearest_atom_with_the_most_spin_Å": 3.74, "neighbours": "6 O at 2.02 to 2.07 Å", "spin_on_each_atom": {"HSE06": 0.0, "DD-PBE0": 0.0, "r²SCAN": 0.001, "PBEsol": 0.002}, "spin_in_its_sphere_in_HSE06": {"s": -0.002, "d": 0.003, "f": 0.001}, "isotropic_a_MHz": {"HSE06": 84.2, "DD-PBE0": 82.6, "r²SCAN": 67.6, "PBEsol": 24.9}, "axial_b_MHz": {"HSE06": -4.25, "DD-PBE0": -4.27, "r²SCAN": -4.12, "PBEsol": -5.08}, "principal_values_in_HSE06_MHz": [89.2, 87.7, 75.7], "axis_of_b_in_HSE06": "-0.68 0.68 0.29"}, {"nucleus": "¹⁷O", "count": 2, "place_Å": "1.43 1.43 0.00", "from_the_nearest_atom_with_the_most_spin_Å": 2.02, "neighbours": "1 Ag at 2.02 Å and 2 Sn at 2.08 Å", "spin_on_each_atom": {"HSE06": 0.032, "DD-PBE0": 0.032, "r²SCAN": 0.03, "PBEsol": 0.033}, "spin_in_its_sphere_in_HSE06": {"s": 0.002, "p": 0.028}, "isotropic_a_MHz": {"HSE06": -19.2, "DD-PBE0": -19.0, "r²SCAN": -21.5, "PBEsol": -19.5}, "core's_part_of_a_in_HSE06_MHz": 4.41, "axial_b_MHz": {"HSE06": -5.9, "DD-PBE0": -5.88, "r²SCAN": -5.55, "PBEsol": -5.54}, "principal_values_in_HSE06_MHz": [-31.0, -13.6, -13.1], "axis_of_b_in_HSE06": "0.71 0.71 0.00", "quadrupole_coupling_eQVzz/h_MHz": {"HSE06": 9.3, "DD-PBE0": 9.28, "r²SCAN": 8.97, "PBEsol": 8.98}, "η_in_HSE06": 0.8}, {"nucleus": "¹⁷O", "count": 2, "place_Å": "-0.89 0.89 1.58", "from_the_nearest_atom_with_the_most_spin_Å": 2.03, "neighbours": "1 Ag at 2.03 Å and 2 Sn at 2.07 to 2.09 Å", "spin_on_each_atom": {"HSE06": 0.036, "DD-PBE0": 0.036, "r²SCAN": 0.033, "PBEsol": 0.033}, "spin_in_its_sphere_in_HSE06": {"s": 0.002, "p": 0.032}, "isotropic_a_MHz": {"HSE06": -14.8, "DD-PBE0": -14.6, "r²SCAN": -17.0, "PBEsol": -13.2}, "core's_part_of_a_in_HSE06_MHz": 5.1, "axial_b_MHz": {"HSE06": -6.66, "DD-PBE0": -6.65, "r²SCAN": -6.18, "PBEsol": -5.75}, "principal_values_in_HSE06_MHz": [-28.1, -8.28, -7.94], "axis_of_b_in_HSE06": "-0.39 0.39 0.84", "quadrupole_coupling_eQVzz/h_MHz": {"HSE06": 9.42, "DD-PBE0": 9.39, "r²SCAN": 9.06, "PBEsol": 9.08}, "η_in_HSE06": 0.74}, {"nucleus": "¹¹⁹Sn", "count": 2, "place_Å": "-2.37 2.37 1.58", "from_the_nearest_atom_with_the_most_spin_Å": 3.71, "neighbours": "6 O at 2.05 to 2.09 Å", "spin_on_each_atom": {"HSE06": 0.0, "DD-PBE0": 0.0, "r²SCAN": 0.0, "PBEsol": 0.001}, "spin_in_its_sphere_in_HSE06": {"d": 0.001}, "isotropic_a_MHz": {"HSE06": 14.1, "DD-PBE0": 14.1, "r²SCAN": 6.67, "PBEsol": -3.72}, "axial_b_MHz": {"HSE06": -1.07, "DD-PBE0": -1.08, "r²SCAN": -1.1, "PBEsol": -1.23}, "principal_values_in_HSE06_MHz": [15.5, 14.9, 12.0], "axis_of_b_in_HSE06": "0.66 -0.66 0.36"}, {"nucleus": "¹¹⁹Sn", "count": 4, "place_Å": "4.76 0.00 3.20", "from_the_nearest_atom_with_the_most_spin_Å": 5.73, "neighbours": "6 O at 2.06 to 2.07 Å", "spin_on_each_atom": {"HSE06": 0.0, "DD-PBE0": 0.0, "r²SCAN": 0.0, "PBEsol": 0.0}, "isotropic_a_MHz": {"HSE06": 9.76, "DD-PBE0": 9.71, "r²SCAN": 10.5, "PBEsol": 8.26}, "axial_b_MHz": {"HSE06": -0.14, "DD-PBE0": -0.14, "r²SCAN": -0.12, "PBEsol": -0.12}, "principal_values_in_HSE06_MHz": [9.95, 9.83, 9.48], "axis_of_b_in_HSE06": "0.84 -0.08 0.53"}], "agreement_between_methods": {"about": "Each is against HSE06. The overlap is 1 − Σ|s − s′|/Σ(|s| + |s′|) over all atoms, and is 1 where their spins are the same. The counts and the mean are over the shells above that have a principal value of 5 MHz or more in HSE06, and the mean is of the changes' sizes, in the principal value whose axis lies nearest to that of HSE06's largest. DD-PBE0 has nearly HSE06's share of exact exchange in this host, so their agreement is little test.", "DD-PBE0": {"overlap_of_the_atoms'_spins": 1.0, "shells_with_the_same_sign_of_a": "8 of 8", "same_strongest_shell": true, "mean_change_in_the_largest_principal_value_percent": 1}, "r²SCAN": {"overlap_of_the_atoms'_spins": 0.98, "shells_with_the_same_sign_of_a": "8 of 8", "same_strongest_shell": true, "mean_change_in_the_largest_principal_value_percent": 13}, "PBEsol": {"overlap_of_the_atoms'_spins": 0.95, "shells_with_the_same_sign_of_a": "7 of 8", "same_strongest_shell": false, "mean_change_in_the_largest_principal_value_percent": 36}}, "host_crystal": {"space_group": "P4_2/mnm", "primitive_cell_Å": ["0.0000 0.0000 3.2007", "4.7596 0.0000 0.0000", "0.0000 4.7596 0.0000"], "supercell_matrix": [[-2, 2, -1], [2, -1, -2], [-2, -2, 1]], "nearest_image_Å": 12.4}, "run_times": ["a rough start in PBEsol or PBEsol+U, an HSE06 relaxation, and the couplings in HSE06 and then in the three other methods, in VASP (120 atoms): 3,254 s on 16 vCPUs (Intel Xeon)."]}